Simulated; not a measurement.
{"formula": "Y3AsO6", "space_group": "Cmc2_1", "property": "dielectric response", "method": {"name": "r²SCAN perturbation theory, at 0 K", "program": "dft", "known_error": "In our tests against measurements, in r²SCAN, electronic permittivities of main-group and closed-shell compounds were typically 4% too high (65 crystals)."}, "notes": ["The indices and the reflectance, at normal incidence, hold well below the gap and above the vibrations, and the polarisability is by Clausius and Mossotti's relation. A single permittivity is a mean over directions, and the single index and the reflectance follow from the mean electronic permittivity. The principal indices are listed lowest first, and the birefringence is their spread.", "Tensors have x along a and y in the plane of a and b, and a Born tensor is that of the atom at its site's listed position, with a row for each direction of the field. An element's sites are numbered in the structure's order.", "The listed frequencies are harmonic, at Γ and transverse, with each degenerate set given once, and a negative one is imaginary. Stability away from Γ wasn't calculated.", "The remaining notes are on the crystal's structure and ground state.", "The gap in r²SCAN is typically 20 to 30% too narrow, by our tests."], "values": {"static_permittivity": null, "electronic_permittivity": 3.99, "ionic_permittivity": null, "refractive_index": 2.0, "principal_refractive_indices": [1.984, 1.996, 2.011], "birefringence": 0.027, "reflectance_below_the_gap": 0.111, "electronic_polarisability_Å3_per_formula_unit": 16.9, "static_permittivity_tensor": null, "electronic_permittivity_tensor": [[3.98, 0, 0], [0, 4.04, 0], [0, 0, 3.94]], "born_charges_e": [{"site": "Y1", "mean": 3.67, "tensor": [[3.21, 0, 0], [0, 4.14, 0.04], [0, 0.03, 3.65]]}, {"site": "Y2", "mean": 3.82, "tensor": [[4.18, 0.48, 0.37], [0.44, 3.69, -0.15], [0.26, -0.02, 3.6]]}, {"site": "As", "mean": 2.56, "tensor": [[2.45, 0, 0], [0, 2.63, -0.01], [0, 0.22, 2.59]]}, {"site": "O1", "mean": -2.57, "tensor": [[-2.49, 0, 0], [0, -3.04, -0.2], [0, -0.18, -2.18]]}, {"site": "O2", "mean": -2.2, "tensor": [[-1.68, 0, 0], [0, -2.57, -0.63], [0, -0.4, -2.35]]}, {"site": "O3", "mean": -2.1, "tensor": [[-2.41, 0.87, -0.4], [0.87, -2.09, 0.16], [-0.03, -0.05, -1.82]]}, {"site": "O4", "mean": -2.44, "tensor": [[-2.51, -0.09, -0.13], [-0.08, -2.18, -0.12], [-0.03, -0.07, -2.63]]}], "infrared_active_frequencies_cm-1": [76, 103, 106, 118, 121, 133, 151, 153, 157, 166, 168, 187, 210, 235, 249, 260, 264, 266, 282, 284, 299, 307, 326, 342, 344, 345, 349, 383, 406, 417, 419, 427, 442, 477, 486, 515, 528, 533, 543, 577, 591, 603, 684, 702], "permittivity_that_each_adds": null, "other_optical_frequencies_cm-1": [-78, 111, 138, 173, 187, 211, 271, 347, 358, 395, 435, 509, 645], "highest_polar_longitudinal_frequency_cm-1": 728}, "structure": {"cell": {"a": 8.775, "b": 11.015, "c": 5.864}, "sites": [["Y", "4a", 0, 0.0973, 0], ["Y", "8b", 0.1952, 0.3924, 0.0406], ["As", "4a", 0, 0.3243, 0.5922], ["O", "4a", 0, 0.279, 0.1281], ["O", "4a", 0, 0.4611, 0.7704], ["O", "8b", 0.1536, 0.2447, 0.7266], ["O", "8b", 0.1637, 0.0133, 0.2692]], "relaxed_in": "r²SCAN", "starting_structure": "a calculated one from the Alexandria database"}, "ground_state": {"method": "r²SCAN", "program": "dft", "energy_above_hull_meV_per_atom": 72, "magnetic_order": "none"}, "notes_on_the_results": {"notes": ["The static permittivity is too unsure to count as a result. A vibration at Γ is imaginary, at 78i cm⁻¹, so in r²SCAN the crystal would distort, unless zero-point motion or heat holds it. The ions' response holds only at a minimum. Moving the atoms along the vibration at 78i cm⁻¹ would lower the space group to P2_1. As calculated, the static permittivity would be 13.8 along a, 13.7 along b and 13.6 along c, with a mean of 13.7.", "The lowest optical vibration's kinetic energy is 53% As, 30% O and 16% Y, and the highest one's 91% O.", "By site, the lowest vibration's kinetic energy is 53% As, 26% O3 and 16% Y2."]}, "run_times": {"this_property": ["r²SCAN DFPT Γ-point phonons, permittivity and Born charges with their ground state (20 atoms, 36 k-points, further k-points of its own for the field's response): 46 s on 16 vCPUs (AMD EPYC)."]}}